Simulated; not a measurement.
{"material": "amorphous SiO₂/largely crystalline HfO₂ with an oxide layer of 50% Ac and 50% Hg", "family": "dipole layers between amorphous silica and largely crystalline hafnia", "design": {"dopant": "Hg", "codopant": "Ac", "share": 50}, "added_cations_1e14_per_cm2": {"Ac": 3.63, "Hg": 3.63}, "method": "Learned potentials made this structure. NEP89 quenched the two films, and PET-MAD relaxed them, and then, with every mass set to 25 u, melted the middle of the stack at 5000 K, held it at 3200 K for 4.5 ps, cooled it to 1400 K in 9 ps and then to 100 K, and relaxed it. r²SCAN at 500 eV (PAW, Γ point, dipole correction) then relaxed it for up to 12 steps, towards 0.12 eV/Å. Atoms tagged 0 stayed where the potentials put them, and those tagged 2 moved as one body. The undoped stacks' and crystalline oxides' values were calculated beforehand in the DFT code, with the same PAW files. A threshold shift is the vacuum step of a blank, which is the same stack with a layer of HfO₂, less this stack's.", "check_against_measurements": "This method missed its check: for six elements, differences between mean shifts were 0.32 V off, where 0.25 was allowed and predicting no change gives 0.44. That supports a large change's direction, and not its size. The other quantities are unchecked. No measured shift was compared for Ac. No measured shift was compared for Hg.", "limits": "There is no silicon channel, gate metal or fixed charge, and the layer was put at the interface by hand. The potentials have no explicit long-range electrostatics. PET-MAD's energies favour large dipoles more than r²SCAN's do, so it probably exaggerates differences between layers. The slab's free faces can set its gap. The melt's height is fixed by an assumed volume for each oxide, which the added thickness mostly repeats.", "note": "This is one small glass. Its step scatters from glass to glass by 0.6 to 1.2 V, depending on the layer, so only the mean of many is a prediction. A state's shares are as the DFT code divides it among the atoms, and another division would give other shares.", "zero_of_the_shifts": "The blank only adds HfO₂ to HfO₂, which should shift nothing, yet its vacuum step lies 0.26 ± 0.05 V from that of the stack with no layer, for an unknown cause. So the zero of these shifts is unsure by about that much, and those from the blank were mostly more negative than the measured ones.", "r2SCAN": {"vacuum_step_hafnia_less_silica_eV": -0.332, "slab_gap_eV": 1.424, "highest_filled_state_shares": {"O": 0.85, "Si": 0.01, "Hf": 0.02, "Ac": 0.03, "Hg": 0.09}, "lowest_empty_state_shares": {"O": 0.47, "Si": 0.05, "Hf": 0.0, "Ac": 0.01, "Hg": 0.47}, "threshold_shift_V": -1.286, "largest_force_left_eV_per_angstrom": 0.684, "dopants": {"Ac": {"effective_coordination_number": 5.75, "oxygen_bond_angstrom": 2.527, "share_of_its_oxygens_on_Si": 0.45, "share_of_its_oxygens_on_Hf": 0.75}, "Hg": {"effective_coordination_number": 3.05, "oxygen_bond_angstrom": 2.185, "share_of_its_oxygens_on_Si": 0.82, "share_of_its_oxygens_on_Hf": 0.18}}, "Si_O_Si_bridges": 39, "oxygens_on_one_Si": 18, "O_O_bonds": 0}, "structure_from_the_learned_potentials": {"cell_angstrom": [10.5, 10.5, 30.0], "elements": "O O O O O O Si Si O Si Si O Si Si O O O Si O O O O O Si O Si O O O O O O Si O O Si Si Si O Si O O O O Si O O O Si O O Si Si Si O Si O O O Si O Si O O O Si O O O Si O O O Hf O Hf O O Hf O O O O O Hf Hf O O O O O O Hf O Hf O O O O Hf O O O O O O Hf Hf Hf Hf O O Hf O O O Hf Hf O O O Hf O O O Hf Hf Hf O Hf O O O Hf Hf O O Hf O O O O O Hf Ac Hg O Ac O O Hg O O O Ac O Hg Ac O Hg O O", "tags": "010010110101110000001111100001100101110110010101000011100010001111111111211221122212122212112112111122211112121122222122212122222121121112112111111111111111111111", "positions_angstrom": [[6.141, 8.973, 7.559], [0.023, 2.651, 12.044], [9.391, 1.949, 9.318], [10.166, 5.298, 6.512], [0.5, 7.609, 10.103], [6.963, 2.756, 8.671], [8.342, 3.197, 9.398], [9.699, 8.933, 16.069], [1.742, 6.793, 5.74], [4.227, 8.63, 10.728], [8.683, 5.002, 7.119], [8.88, 0.638, 11.375], [7.321, 3.538, 13.741], [2.37, 7.947, 12.779], [5.403, 3.307, 6.713], [3.148, 7.397, 7.917], [1.824, 9.548, 8.242], [3.17, 6.574, 6.513], [3.683, 3.306, 8.691], [4.172, 9.455, 9.308], [5.331, 9.094, 11.786], [8.297, 2.262, 13.351], [7.575, 3.611, 15.343], [3.625, 3.159, 10.308], [4.476, 7.084, 10.292], [0.199, 6.823, 6.263], [8.494, 9.266, 6.835], [4.538, 7.1, 5.784], [6.724, 8.22, 5.263], [4.114, 1.796, 10.929], [1.763, 4.003, 13.317], [7.877, 6.436, 6.897], [0.592, 8.653, 8.829], [2.094, 3.5, 10.702], [10.077, 9.801, 9.312], [9.044, 0.413, 9.756], [10.482, 6.826, 11.441], [7.54, 6.315, 12.425], [7.638, 0.006, 9.073], [8.05, 2.572, 16.549], [6.824, 7.073, 13.662], [3.407, 5.007, 6.764], [8.854, 4.558, 8.692], [0.276, 5.224, 11.344], [5.357, 8.448, 6.202], [7.99, 4.896, 13.162], [4.016, 9.436, 6.544], [10.378, 7.433, 16.032], [8.147, 7.855, 6.053], [7.968, 3.675, 6.433], [6.979, 1.038, 6.726], [7.304, 10.127, 7.546], [4.076, 4.8, 16.298], [5.3, 5.738, 10.201], [2.624, 8.901, 14.033], [4.506, 4.257, 7.68], [0.11, 7.644, 7.665], [5.345, 5.358, 8.593], [8.897, 7.001, 11.8], [3.329, 9.028, 7.992], [9.567, 7.525, 5.285], [6.842, 2.643, 7.061], [8.122, 3.244, 10.996], [3.797, 3.541, 15.257], [2.725, 8.691, 11.364], [9.001, 2.193, 11.902], [4.522, 4.453, 10.858], [3.496, 6.758, 12.995], [6.648, 5.925, 11.087], [1.072, 3.91, 11.874], [0.845, 7.398, 12.684], [8.684, 8.781, 17.401], [10.332, 3.772, 24.735], [3.198, 10.249, 17.663], [8.194, 0.136, 18.962], [10.33, 10.462, 23.209], [5.08, 9.344, 22.922], [5.2, 5.409, 19.183], [4.972, 6.822, 20.62], [5.08, 6.622, 22.723], [5.081, 4.093, 22.913], [6.828, 3.773, 24.732], [3.403, 1.682, 19.216], [8.58, 9.348, 22.917], [4.989, 0.902, 20.435], [6.83, 5.211, 23.203], [10.333, 6.578, 24.675], [10.328, 1.329, 24.686], [5.173, 10.21, 18.785], [1.579, 9.343, 22.918], [7.258, 1.152, 16.497], [3.436, 5.238, 21.078], [1.579, 7.87, 24.306], [5.448, 2.886, 20.078], [1.568, 6.694, 16.839], [8.581, 4.098, 22.92], [2.534, 1.133, 16.49], [2.784, 8.407, 17.023], [0.733, 4.817, 16.655], [6.747, 9.898, 17.494], [5.088, 1.372, 22.725], [8.58, 6.625, 22.72], [3.327, 9.018, 24.737], [6.836, 0.379, 21.121], [3.266, 7.8, 20.45], [4.983, 10.26, 16.194], [6.893, 4.264, 19.51], [1.58, 2.624, 24.311], [8.45, 6.959, 20.569], [5.08, 7.872, 24.309], [10.409, 1.525, 19.156], [8.419, 3.156, 20.307], [10.332, 5.209, 23.203], [3.331, 6.576, 24.678], [1.585, 6.62, 22.72], [10.328, 9.02, 24.734], [3.33, 10.457, 23.208], [10.138, 9.95, 18.685], [6.83, 6.579, 24.678], [6.831, 9.021, 24.735], [8.581, 1.377, 22.726], [1.644, 1.232, 20.404], [1.582, 4.09, 22.916], [10.132, 8.19, 19.999], [3.332, 3.77, 24.734], [3.331, 5.208, 23.204], [8.579, 7.875, 24.305], [5.082, 2.625, 24.308], [3.333, 1.328, 24.678], [8.627, 1.247, 20.606], [1.576, 1.37, 22.728], [0.204, 10.007, 16.744], [5.55, 5.393, 16.201], [6.83, 10.463, 23.21], [3.634, 3.829, 19.587], [10.329, 0.189, 21.131], [1.738, 3.262, 20.179], [8.581, 2.624, 24.312], [3.303, 0.164, 21.184], [6.707, 7.884, 20.356], [6.835, 1.33, 24.686], [10.337, 5.696, 21.022], [6.324, 8.113, 16.718], [1.361, 7.128, 20.572], [1.222, 2.819, 15.433], [4.115, 4.723, 13.209], [6.943, 5.445, 21.158], [7.705, 6.295, 16.278], [3.115, 6.008, 15.753], [3.417, 4.223, 17.67], [5.472, 0.833, 12.191], [8.307, 5.822, 18.905], [5.789, 3.241, 13.378], [9.637, 2.485, 16.539], [4.64, 8.044, 14.85], [1.411, 6.271, 18.799], [7.299, 10.196, 13.715], [10.354, 4.091, 18.867], [1.674, 10.093, 19.079], [4.777, 1.685, 15.448], [7.572, 3.531, 17.772], [8.871, 9.186, 14.749]]}, "structure_after_r2SCAN": {"cell_angstrom": [10.5, 10.5, 30.0], "elements": "O O O O O O Si Si O Si Si O Si Si O O O Si O O O O O Si O Si O O O O O O Si O O Si Si Si O Si O O O O Si O O O Si O O Si Si Si O Si O O O Si O Si O O O Si O O O Si O O O Hf O Hf O O Hf O O O O O Hf Hf O O O O O O Hf O Hf O O O O Hf O O O O O O Hf Hf Hf Hf O O Hf O O O Hf Hf O O O Hf O O O Hf Hf Hf O Hf O O O Hf Hf O O Hf O O O O O Hf Ac Hg O Ac O O Hg O O O Ac O Hg Ac O Hg O O", "tags": "010010110101110000001111100001100101110110010101000011100010001111111111211221122212122212112112111122211112121122222122212122222121121112112111111111111111111111", "positions_angstrom": [[6.141, 8.973, 7.559], [0.029, 2.607, 11.942], [9.391, 1.949, 9.318], [10.166, 5.298, 6.512], [0.587, 7.621, 10.103], [6.963, 2.756, 8.671], [8.337, 3.2, 9.405], [9.662, 9.362, 16.035], [1.742, 6.793, 5.74], [4.381, 8.795, 10.767], [8.683, 5.002, 7.119], [8.832, 0.616, 11.384], [7.256, 3.496, 13.709], [2.454, 8.116, 12.847], [5.403, 3.307, 6.713], [3.148, 7.397, 7.917], [1.824, 9.548, 8.242], [3.17, 6.574, 6.513], [3.683, 3.306, 8.691], [4.172, 9.455, 9.308], [5.536, 9.574, 11.674], [8.364, 2.312, 13.396], [7.249, 3.687, 15.302], [3.574, 3.262, 10.31], [4.793, 7.257, 10.439], [0.199, 6.823, 6.263], [8.494, 9.266, 6.835], [4.538, 7.1, 5.784], [6.724, 8.22, 5.263], [3.973, 1.886, 10.932], [1.662, 3.984, 13.338], [7.877, 6.436, 6.897], [0.592, 8.653, 8.829], [2.05, 3.656, 10.668], [10.077, 9.801, 9.312], [9.044, 0.418, 9.75], [10.578, 6.844, 11.445], [7.59, 6.285, 12.261], [7.638, 0.006, 9.073], [7.782, 2.945, 16.684], [6.837, 7.3, 13.278], [3.407, 5.007, 6.764], [8.854, 4.558, 8.692], [0.215, 5.232, 11.395], [5.357, 8.448, 6.202], [7.816, 4.917, 13.136], [4.016, 9.436, 6.544], [10.29, 7.84, 16.067], [8.147, 7.855, 6.053], [7.968, 3.675, 6.433], [6.979, 1.038, 6.726], [7.304, 10.127, 7.546], [4.001, 5.07, 16.287], [5.358, 5.784, 10.184], [2.53, 9.137, 14.054], [4.506, 4.257, 7.68], [0.11, 7.644, 7.665], [5.345, 5.358, 8.593], [8.977, 7.039, 11.77], [3.329, 9.028, 7.992], [9.567, 7.525, 5.285], [6.842, 2.643, 7.061], [8.11, 3.213, 11.005], [3.855, 3.814, 15.202], [2.92, 8.84, 11.447], [9.003, 2.183, 11.925], [4.455, 4.598, 10.874], [3.634, 7.003, 13.12], [6.812, 5.818, 10.897], [1.024, 3.904, 11.869], [0.98, 7.435, 12.641], [8.585, 9.227, 17.295], [10.18, 4.251, 24.825], [3.104, 10.543, 17.876], [8.097, 0.334, 19.146], [10.178, 10.941, 23.299], [4.928, 9.823, 23.012], [5.02, 5.845, 19.249], [4.856, 7.266, 20.691], [4.928, 7.101, 22.813], [4.929, 4.571, 23.003], [6.676, 4.252, 24.822], [3.263, 2.108, 19.33], [8.428, 9.826, 23.007], [4.824, 1.374, 20.57], [6.678, 5.69, 23.293], [10.181, 7.057, 24.765], [10.176, 1.808, 24.776], [5.006, 10.601, 18.95], [1.427, 9.821, 23.008], [7.042, 1.524, 16.849], [3.227, 5.732, 21.139], [1.427, 8.349, 24.396], [5.246, 3.368, 20.212], [1.405, 6.948, 16.924], [8.429, 4.576, 23.01], [2.496, 1.421, 16.66], [2.701, 8.69, 17.136], [0.508, 5.156, 16.728], [6.629, 10.203, 17.728], [4.936, 1.85, 22.815], [8.428, 7.104, 22.81], [3.175, 9.497, 24.827], [6.672, 0.836, 21.211], [3.167, 8.261, 20.463], [4.921, 10.53, 16.34], [6.7, 4.68, 19.628], [1.428, 3.102, 24.401], [8.363, 7.383, 20.669], [4.928, 8.35, 24.399], [10.258, 1.885, 19.223], [8.193, 3.482, 20.288], [10.18, 5.688, 23.293], [3.179, 7.055, 24.768], [1.433, 7.098, 22.81], [10.176, 9.499, 24.824], [3.178, 10.936, 23.298], [10.042, 10.322, 18.711], [6.678, 7.058, 24.768], [6.679, 9.5, 24.825], [8.429, 1.856, 22.816], [1.496, 1.643, 20.517], [1.43, 4.569, 23.006], [10.068, 8.531, 19.982], [3.18, 4.249, 24.824], [3.179, 5.687, 23.294], [8.427, 8.354, 24.395], [4.93, 3.104, 24.398], [3.181, 1.807, 24.768], [8.482, 1.593, 20.699], [1.424, 1.849, 22.818], [0.134, 10.455, 16.743], [5.395, 5.837, 16.103], [6.678, 10.942, 23.3], [3.461, 4.274, 19.642], [10.2, 0.6, 21.228], [1.589, 3.664, 20.262], [8.429, 3.103, 24.402], [3.146, 0.601, 21.277], [6.611, 8.299, 20.369], [6.683, 1.809, 24.776], [10.175, 6.117, 21.115], [6.222, 8.39, 17.001], [1.318, 7.441, 20.64], [1.034, 2.98, 15.625], [3.792, 4.89, 13.208], [6.791, 5.889, 21.23], [7.654, 6.59, 16.593], [2.905, 6.208, 15.819], [3.429, 4.423, 17.65], [5.546, 1.107, 12.186], [8.188, 6.213, 19.014], [5.82, 2.985, 13.151], [9.376, 2.915, 16.674], [4.391, 8.247, 15.307], [1.394, 6.527, 18.881], [7.578, 9.379, 13.099], [10.176, 4.443, 18.984], [1.542, 10.48, 19.181], [4.647, 1.919, 15.593], [7.28, 4.09, 17.744], [9.029, 9.776, 14.617]]}, "run_times": ["melt and quench of 2 cells with the learned potential PET-MAD, 64 runs (162 atoms): 2,187 to 12,971 s each on 4 vCPUs (AMD EPYC, Intel Xeon).", "r²SCAN relaxation, 117 runs (162 atoms): 395 to 4,771 s each on 16 vCPUs (AMD EPYC, Intel Xeon).", "HSE06 single point (162 atoms): 1,364 s on 16 vCPUs (AMD EPYC)."]}